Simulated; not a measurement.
{"formula": "K2MnH5", "space_group": "P4/mmm", "property": "electric field gradients and quadrupole couplings", "method": {"name": "r²SCAN", "program": "dft", "known_error": "In our tests on 74 crystals, none a known magnet or with a U, 83 quadrupole couplings lay typically 10% from the measured ones, but small ones can be far off, and in four salts with nearly degenerate d orbitals Fe's Mössbauer splittings were mostly 1.6 to 3 times too large."}, "notes": ["The gradients are for atoms at rest. Vzz is the tensor's principal value of largest size. A coupling is the size of eQVzz/h, for the isotope's tabulated quadrupole moment Q (Stone, IAEA, INDC(NDS)-0833, 2021). A site's number counts its element's sites in the structure's order.", "The gradients are those of the magnetic state, whose order, uneven filling of the orbitals or slight distortion can give a site a gradient or an asymmetry that the structure's symmetry forbids. Where it makes a site's atoms differ, the largest is given. An NQR line leaves out the hyperfine field of that order, which would split it.", "Our tests had no ²H.", "The remaining notes are on the crystal's structure and ground state.", "r²SCAN can choose the wrong magnetic order, or give one to a crystal that really has none."], "caution": "The crystal's structure or ground state is in some doubt; see the notes after the results.", "structure": {"cell": {"a": 5.76, "c": 3.892}, "sites": [["K", "2e", 0, 0.5, 0.5], ["Mn", "1a", 0, 0, 0], ["H", "1b", 0, 0, 0.5], ["H", "4j", 0.2077, 0.2077, 0]], "relaxed_in": "r²SCAN", "starting_structure": "a calculated one, made by putting other elements into a structure from the Materials Project or the Crystallography Open Database and relaxing it with the learned potential PET-OMat"}, "values": {"sites": {"K": {"Vzz_1e21_V_per_m2": 3.49, "asymmetry": 0.35, "isotope": "39K", "quadrupole_coupling_size_MHz": 5.08, "highest_NQR_line_MHz": 2.59}, "Mn": {"Vzz_1e21_V_per_m2": 0.106, "asymmetry": 0.0, "Vzz_axis": "along c", "isotope": "55Mn", "quadrupole_coupling_size_MHz": 0.847, "highest_NQR_line_MHz": 0.254}, "H1": {"Vzz_1e21_V_per_m2": 0.41, "asymmetry": 0.0, "isotope": "2H", "quadrupole_coupling_size_MHz": 0.028, "highest_NQR_line_MHz": 0.021}, "H2": {"Vzz_1e21_V_per_m2": 0.67, "asymmetry": 0.03, "isotope": "2H", "quadrupole_coupling_size_MHz": 0.046, "highest_NQR_line_MHz": 0.035}}}, "ground_state": {"method": "r²SCAN", "program": "dft", "energy_above_hull_meV_per_atom": 9, "magnetic_order": "antiferromagnetic"}, "notes_on_the_results": {"notes": ["By Löwdin's projections, Mn's d orbitals hold 5.37 electrons, and dxy + dx²−y² − (dxz + dyz)/2 − dz² is −0.26, with z along the axis of Vzz. These counts move charge from anions to cations, so they compare only between sites with like neighbours, and to about 0.03 electron. A positive imbalance makes Vzz more positive, but uneven p orbitals, which aren't counted, often outweigh it.", "The remaining notes are on the crystal's structure and ground state.", "In rougher runs, whose k-points may differ, another magnetic order lies only 1.0 meV per Mn above the one that is given, and has a gap in r²SCAN that is about 0.6 eV narrower.", "Without a U, the gap in r²SCAN of a compound with moments on an open d shell can be several times too narrow."]}, "run_times": {"this_property": ["r²SCAN single point with electric field gradients (16 atoms, 192 k-points, spin-polarised): 7 s on 16 vCPUs (AMD EPYC).", "r²SCAN single point (16 atoms, 192 k-points, spin-polarised): 10 s on 16 vCPUs (AMD EPYC).", "Together these used 4.5 vCPU-minutes."]}}